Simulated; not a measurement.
{"formula": "W2Mo6Cr", "space_group": "P-3m1", "property": "relaxed structure and formation energy", "method": {"name": "r²SCAN", "program": "dft", "known_error": "On magnetic metals in our tests, it missed measured formation enthalpies by 0.08 eV per atom and volumes by 2% on average. Its competing phases and elements may have used any of our builds. Put on one zero, their energies agreed within 0.13 meV per atom in nine of ten, but about one magnetic run in fifty ended in another state."}, "notes": ["A learned potential took the relaxation's first steps, and DFT finished it. No distortion of lower symmetry was looked for, except any that an order of spins or orbitals brings, so the crystal may be unstable against one.", "The values with spin–orbit coupling rest on a further run, with no atom moved and the spins started along c. All the others leave it out.", "The hull is built from a list of measured and predicted phases of these elements, in the same method. Most of those were relaxed by a learned potential and then loosely by DFT, which in a few left the potential's cell as it was.", "In our tests the cohesive energies of 22 transition metals missed by 0.4 eV per atom on average, and a compound carries its elements' errors in proportion.", "The states at the Fermi level are averaged over about 0.1 eV.", "A label such as Mo1 counts that element's sites, in the structure's order.", "The formation energy is relative to bcc W, bcc Mo and antiferromagnetic bcc Cr.", "Our list of phases has no other structure of this formula, so none was compared.", "r²SCAN puts the magnetic metals Cr, Fe and Co too low in energy beside many of their compounds, so one that has been made can seem unstable, most of all where that element is among its competing phases. In our tests, the formation energies of CoSb, Co₂P, Zr₂Co, HfCo₂, FeGe, FeSi and Cr₃Si lay about 0.1 to 0.2 eV per atom above measured ones, but those of Pt's alloys with Cr or Fe (CrPt₃, FePt, FePt₃ and Fe₃Pt) lay about as far below.", "r²SCAN can give a metal moments that are too large, or that the real one lacks, and can choose the wrong order."], "values": {"formation_energy_eV_per_atom": 0.063, "energy_above_hull_meV_per_atom": 66, "cohesive_energy_eV_per_atom": 5.85, "band_gap_eV": 0.0, "states_at_fermi_level_per_eV_per_atom": 0.51, "unenhanced_sommerfeld_coefficient_mJ_per_K2_per_mol_of_atoms": 1.21, "density_g_per_cm3": 11.97, "volume_Å3_per_atom": 15.35, "magnetic_order": "antiferromagnetic", "kind_of_order_is_decided_in_this_method": true, "net_moment_μB_per_formula_unit": 0.0, "formation_energy_with_spin_orbit_eV_per_atom": 0.068, "band_gap_with_spin_orbit_eV": 0.0, "states_at_fermi_level_with_spin_orbit_per_eV_per_atom": 0.51, "dimensions_of_bonding": 3, "is_polar": false, "nearest_neighbours_Å": {"Mo–Mo": 2.65, "Mo–Cr": 2.69, "W–Mo": 2.71}, "neighbours": {"W": "11 Mo (5 at 2.71 to 2.76 and 6 at 3.14 to 3.15 Å) and 3 W at 2.72 Å", "Mo1": "1 Cr at 2.69 Å, 6 W (3 at 2.71 and 3 at 3.15 Å) and 7 Mo (3 at 2.72, 1 at 2.76 and 3 at 3.13 Å)", "Mo2": "10 Mo (4 at 2.65 to 2.71 and 6 at 3.11 to 3.13 Å), 3 Cr at 2.71 Å and 1 W at 2.72 Å", "Mo3": "7 Mo (1 at 2.65, 3 at 2.71 and 3 at 2.72 Å), 4 W (1 at 2.76 and 3 at 3.14 Å) and 3 Cr at 3.11 Å", "Cr": "14 Mo (2 at 2.69, 6 at 2.71 and 6 at 3.11 Å)"}, "lowest_mixture_of_other_formulas": [{"formula": "WMo", "space_group": "Pm-3m", "share_of_atoms": 0.444, "formation_energy_eV_per_atom": -0.008, "structure_is_from": "OQMD"}, {"formula": "Mo", "share_of_atoms": 0.444}, {"formula": "Cr", "share_of_atoms": 0.111}], "energy_above_that_mixture_meV_per_atom": 66}, "structure": {"cell": {"a": 4.428, "c": 8.135}, "sites": [["W", "2d", "1/3", "2/3", 0.4427], ["Mo", "2c", 0, 0, 0.3306], ["Mo", "2d", "1/3", "2/3", 0.1087], ["Mo", "2d", "1/3", "2/3", 0.7824], ["Cr", "1a", 0, 0, 0]], "relaxed_in": "r²SCAN", "before_relaxation": {"source": "a calculated one from the Alexandria database", "space_group": "P-3m1", "cell": {"a": 4.438, "c": 8.186}, "sites": [["W", "2d", "1/3", "2/3", 0.4429], ["Mo", "2c", 0, 0, 0.3279], ["Mo", "2d", "1/3", "2/3", 0.1068], ["Mo", "2d", "1/3", "2/3", 0.7817], ["Cr", "1a", 0, 0, 0]]}}, "run_times": {"relaxation_and_ground_state": ["The learned potential PET-OMat, first guess at the structure, which DFT may not use (9 atoms): 8 s on 4 vCPUs (Intel Xeon).", "r²SCAN single point, 4 runs (9 atoms): from 9 s (288 k-points, light settings) to 26 s (726 k-points) on 4 vCPUs, summing to 70 s.", "r²SCAN single point, 5 runs (spin-polarised): from 12 s (9 atoms, 726 k-points) to 21 s (18 atoms, 128 k-points, light settings) on 16 vCPUs (AMD EPYC), summing to 82 s.", "r²SCAN relaxation, 9 runs: from 12 s (9 atoms, 726 k-points, 6 steps) to 53 s (18 atoms, 135 k-points, spin-polarised, 9 steps) on 16 vCPUs (AMD EPYC), summing to 3.7 min.", "r²SCAN single point, 2 runs (9 atoms, spin-polarised, light settings): 26 s (243 k-points) and 46 s (256 k-points) on 4 vCPUs (AMD EPYC).", "r²SCAN single point, 3 runs (9 atoms, 726 k-points): from 37 s to 2.3 min (spin-polarised) on 16 vCPUs (AMD EPYC), summing to 4.6 min.", "r²SCAN relaxation, 3 runs (9 atoms): from 2.0 min (375 k-points, spin-polarised, 2 steps) to 2.6 min (726 k-points, 6 steps) on 16 vCPUs (AMD EPYC), summing to 6.6 min.", "r²SCAN single point with band energies (18 atoms, 363 k-points, bands at 111 k-points, spin-polarised): 40 s on 16 vCPUs (AMD EPYC).", "r²SCAN single point with density of states (18 atoms, 98 k-points, 784-point k-mesh for the density of states, spin-polarised): 27 s on 16 vCPUs (AMD EPYC).", "r²SCAN+SOC single point with density of states (18 atoms, 98 k-points, 784-point k-mesh for the density of states): 85 s on 16 vCPUs (AMD EPYC).", "Together these used 5.2 vCPU-hours."]}}